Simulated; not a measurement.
{"formula": "C10H10N12O2Zn", "space_group": "P2_1/c", "property": "Bader charges", "method": {"name": "r²SCAN+rVV10, with Bader's analysis of the density", "program": "our DFT code", "known_error": "In our tests on over 100 crystals, our DFT code's and VASP's mean charges of an element differed by 0.01 e in the median, and by about 0.3 e at most, in perchlorates, where our DFT code's match a calculation with all the electrons."}, "notes": ["Sites are numbered by element in the order of the structure's list, and are given only where an element's atoms differ by 0.05 e or more.", "A Bader charge is not an oxidation state: in a salt it's usually smaller, and in an alloy it also counts how the atoms share the space.", "Our own script averages the atoms' charges, and gives any maximum of the density on a bond between two like atoms of a non-metal or metalloid to those atoms.", "The remaining notes are on the crystal's structure and ground state.", "In a crystal of molecules, the gap in r²SCAN+rVV10 was typically 35 to 45% narrower than by G₀W₀ in our tests."], "values": {"mean_charges_e": {"Zn": 1.37, "C": 0.67, "O": -1.27, "N": -0.73, "H": 0.32}, "charges_of_unlike_sites_e": {"C1": 0.56, "C2": 0.61, "C3": 1.05, "C4": 0.55, "C5": 0.58, "N1": -1.31, "N2": -0.78, "N3": -0.75, "N4": -1.25, "N5": -0.17, "N6": -0.12, "H1": 0.11, "H2": 0.64, "H3": 0.1, "H4": 0.63, "H5": 0.15}, "mean_basin_volumes_Å3": {"Zn": 9.2, "C": 8.8, "O": 17.8, "N": 13.6, "H": 4.3}}, "structure": {"cell": {"a": 6.092, "b": 11.284, "c": 10.422, "beta": 108.44}, "sites": [["Zn", "2a", 0, 0, 0], ["C", "4e", 0.0411, 0.2451, 0.5698], ["C", "4e", 0.1094, 0.1266, 0.5858], ["C", "4e", 0.1255, 0.7048, 0.3725], ["C", "4e", 0.2809, 0.2237, 0.9433], ["C", "4e", 0.3472, 0.1577, 0.4595], ["O", "4e", 0.2495, 0.5241, 0.6882], ["N", "4e", 0.1292, 0.18, -0.0011], ["N", "4e", 0.1956, 0.5923, 0.3938], ["N", "4e", 0.2256, 0.7415, 0.7914], ["N", "4e", 0.2621, 0.083, 0.5313], ["N", "4e", 0.3411, 0.577, 0.3228], ["N", "4e", 0.359, 0.6765, 0.2617], ["H", "4e", 0.037, 0.0667, 0.6433], ["H", "4e", 0.2489, 0.6033, 0.7299], ["H", "4e", 0.352, 0.1629, 0.8861], ["H", "4e", 0.4075, 0.5058, 0.6894], ["H", "4e", 0.4709, 0.1229, 0.414]], "relaxed_in": "r²SCAN+rVV10", "starting_structure": "a measured one from the Crystallography Open Database"}, "ground_state": {"method": "r²SCAN+rVV10", "program": "our DFT code", "energy_above_hull_meV_per_atom": 248, "magnetic_order": "none"}, "notes_on_the_results": {"notes": ["The remaining notes are on the crystal's structure and ground state.", "Its volume ends 5% smaller than in the measured structure from which it began. The calculation leaves out thermal and zero-point expansion."]}, "run_times": {"this_property": ["Our DFT code, r²SCAN+rVV10 single point with Bader charges (70 atoms, 60 k-points): 57 s on 16 vCPUs (Intel Xeon)."]}}